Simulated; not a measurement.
{"formula": "Ba2In2Se5", "space_group": "Pbca", "property": "relaxed structure and ground state", "method": {"name": "PBE", "program": "VASP 6.6.1", "in_general": "The crystal is relaxed with density functional theory in VASP, a plane-wave PAW code, using PBE, a GGA functional, with spin. DFT starts from a learned potential's guess (PET-MAD or PET-OMat) where that lies near the starting structure, and from the starting structure too where the guess goes far. A few collinear magnetic orders are tried wherever a moment survives, and the relaxation keeps the starting symmetry unless such an order lowers it. All this is at 0 K, for perfectly ordered crystals, without zero-point energy, spin–orbit coupling, a Hubbard U or long-range dispersion forces. VASP gives the energies, forces and stresses, and our own optimiser moves the atoms and the cell, with the stress corrected for the finite cutoff."}, "values": {"volume_Å3_per_atom": 32.28, "density_g_per_cm3": 5.14, "formation_energy_eV_per_atom": -1.275, "band_gap_eV": 1.39, "least_direct_gap_eV": 1.39, "magnetic_order": "none"}, "structure": {"cell": {"a": 12.489, "b": 13.862, "c": 13.422}, "sites": [["Ba", "8c", 0.0007, 0.1944, 0.0263], ["Ba", "8c", 0.2514, 0.6887, 0.7476], ["In", "8c", 0.0586, 0.5516, 0.1997], ["In", "8c", 0.2261, 0.0299, 0.4667], ["Se", "8c", 0.0045, 0.7287, 0.2219], ["Se", "8c", 0.0702, 0.5713, 0.8893], ["Se", "8c", 0.0908, 0.0246, 0.8804], ["Se", "8c", 0.2385, 0.0399, 0.1463], ["Se", "8c", 0.2393, 0.2145, 0.49]], "relaxed_in": "PBE", "starting_structure": "a measured one from the Crystallography Open Database", "before_relaxation": {"space_group": "Pbca", "cell": {"a": 12.225, "b": 13.657, "c": 13.182}, "sites": [["Ba", "8c", 0.0049, 0.1926, 0.0299], ["Ba", "8c", 0.2496, 0.6904, 0.744], ["In", "8c", 0.0602, 0.5511, 0.1957], ["In", "8c", 0.2281, 0.0267, 0.4651], ["Se", "8c", 0.0022, 0.7264, 0.2174], ["Se", "8c", 0.0675, 0.5734, 0.8928], ["Se", "8c", 0.0906, 0.0261, 0.876], ["Se", "8c", 0.2334, 0.0431, 0.1449], ["Se", "8c", 0.2403, 0.2113, 0.4874]]}}, "measured": ["Measured at an unlisted temperature: a = 12.225 Å, b = 13.657 Å and c = 13.182 Å (Eisenmann and Hofmann, Zeitschrift für anorganische und allgemeine Chemie 580, 151, 1990; COD 1539701). The relaxed volume is 5.6% larger. In the measured cell, the relaxed fractional coordinates put every atom within 0.08 Å of its measured place."], "notes_on_the_results": {"notes": ["Relaxed Ba₂In₂Se₅: space group Pbca, 72 atoms in the primitive cell, 32.28 Å³ per atom, 5.14 g/cm³", "Neighbours: Ba1 has 8 Se (7 at 3.26 to 3.55 and 1 at 4.00 Å). Ba2 has 8 Se (7 at 3.31 to 3.52 and 1 at 4.00 Å) [1 more Se at 4.68 Å]. In1 and In2 have 4 Se at 2.56 to 2.68 Å [InSe₄, with angles of 94 to 129°]. Se1 and Se5 have 1 In at 2.56 to 2.58 Å and 4 Ba at 3.27 to 3.52 Å. Se2 has 2 In at 2.61 and 2.63 Å (107° apart) and 2 Ba at 3.38 and 3.55 Å. Se3 has 2 In at 2.67 and 2.68 Å (114° apart) and 3 Ba (1 at 3.26, 1 at 3.48 and 1 at 3.50 Å). Se4 has 2 In at 2.64 Å (96° apart) and 3 Ba (1 at 3.45 and 2 at 4.00 Å). The shortest In–In distance is 3.93 Å.", "Formation energy: −1.275 eV per atom, from bcc Ba (space group Im-3m), tetragonal In (space group I4/mmm) and trigonal Se (space group P3_121).", "Magnetism: no moments survive from a start with parallel spins.", "Band gap (PBE): 1.39 eV, direct, at Γ."]}, "run_times": {"this_calculation": ["The learned potential PET-MAD, first guess at the structure, which DFT may not use (72 atoms): 16 s on 4 vCPUs (Intel Xeon).", "VASP, PBE single point, 2 runs (72 atoms): 20 min (2 k-points, spin-polarised, light settings) and 46 min (3×3×3 k-mesh) on 32 vCPUs.", "The learned potential PET-OMat, finite-difference Hessian to precondition DFT's relaxation (72 atoms): 18 s on 4 vCPUs (AMD EPYC).", "VASP, PBE relaxation (72 atoms, 2 k-points, 4 steps): 52 min on 32 vCPUs (Intel Xeon).", "VASP, PBE single point with band energies (72 atoms, 4 k-points, bands at 55 k-points): 8.8 h on 32 vCPUs (Intel Xeon).", "Together these used 343 vCPU-hours."]}}